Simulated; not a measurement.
{"formula": "Nb14RuPd", "space_group": "Cmmm", "property": "Bader charges", "method": {"name": "r²SCAN, with Bader's analysis of the density", "program": "our DFT code", "known_error": "In our tests on over 100 crystals, our DFT code's and VASP's mean charges of an element differed by 0.01 e in the median, and by about 0.3 e at most, in perchlorates, where our DFT code's match a calculation with all the electrons."}, "notes": ["Sites are numbered by element in the order of the structure's list, and are given only where an element's atoms differ by 0.05 e or more.", "A Bader charge is not an oxidation state: in a salt it's usually smaller, and in an alloy it also counts how the atoms share the space.", "Our own script averages the atoms' charges, and gives any maximum of the density on a bond between two like atoms of a non-metal or metalloid to those atoms.", "Electrons between the atoms, as in an electride, count as an atom's unless the density has a maximum there."], "structure": {"cell": {"a": 6.566, "b": 9.325, "c": 9.126}, "sites": [["Nb", "2a", 0, 0, 0], ["Nb", "2b", 0.5, 0, 0], ["Nb", "4e", 0.25, 0.25, 0], ["Nb", "4f", 0.25, 0.25, 0.5], ["Nb", "8n", 0, 0.2483, 0.2549], ["Nb", "8o", 0.2571, 0, 0.2563], ["Ru", "2c", 0.5, 0, 0.5], ["Pd", "2d", 0, 0, 0.5]], "relaxed_in": "r²SCAN", "starting_structure": "a calculated one from the Alexandria database"}, "values": {"mean_charges_e": {"Nb": 0.19, "Ru": -1.36, "Pd": -1.28}, "charges_of_unlike_sites_e": {"Nb1": 0.04, "Nb2": -0.01, "Nb3": 0.06, "Nb4": 0.51, "Nb5": 0.08, "Nb6": 0.29}, "mean_basin_volumes_Å3": {"Nb": 17.1, "Ru": 20.4, "Pd": 19.7}}, "ground_state": {"method": "r²SCAN", "program": "our DFT code", "energy_above_hull_meV_per_atom": 24, "magnetic_order": "none"}, "run_times": {"this_property": ["Our DFT code, r²SCAN single point with Bader charges (16 atoms, 800 k-points): 44 s on 16 vCPUs (AMD EPYC)."]}}